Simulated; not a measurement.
{"material": "A free film of tetragonal (P4₂/nmc) Hf0.5Zr0.5O2 with (112) faces, 8 layers of cations thick, at its crystal's own lattice, with 3 × (HCl taken up) on each face of the cell", "series": ["A free film of tetragonal (P4₂/nmc) Hf0.5Zr0.5O2 with (112) faces, 8 layers of cations thick, at its crystal's own lattice, with both faces ended alike. What changes is the ending.", "A free film of a compound in the phase tetragonal (P4₂/nmc) with (112) faces, 8 layers of cations thick, at its crystal's own lattice, with 3 × (HCl taken up) on each face of the cell. What changes is the compound.", "A free film of Hf0.5Zr0.5O2 with faces that come from the fluorite cube's {110}, 8 layers of cations thick, at its crystal's own lattice, with 3 × (HCl taken up) on each face of the cell. What changes is the phase and its face.", "A free film of tetragonal (P4₂/nmc) Hf0.5Zr0.5O2 with (112) faces, 8 layers of cations thick, at its crystal's own lattice, with n × (HCl taken up) on each face of the cell. What changes is the number n."], "method": "Plane-wave PAW DFT in VASP 6.6.1, with static nuclei and a 600 eV cutoff, on a neutral periodic film of Hf8Zr8O32Cl6H6 with 14 Å of vacuum and a dipole correction. It was cut from the crystal's r²SCAN+rVV10 structure (indexed on a cell of 3.580, 3.580 and 5.181 Å at 90.0°, 90.0° and 90.0°), with a face of 5.062 × 7.243 Å at 90.0°. Hf and Zr fill alternate planes, which cross the film. Energies are on a 2×1 k-mesh that is shifted off Γ. Levels are on a 2×2 one with Γ, which can miss a band's edge, and so are HSE06's energies, as differences from r²SCAN+rVV10's. One-shot HSE06 is HSE06's energy and levels on r²SCAN+rVV10's orbitals, without self-consistency. There is no vibrational energy, substrate or electrode. The learned potential PET-MAD, with an electrostatic term of ours, relaxed 953 arrangements of a face on 2 cuts of the crystal, with the inside held, and then 94 whole films. It also relaxed 10 starts made from the forms that like films take at another thickness or strain, in a smaller cell or in a like compound, or from its own with Hf and Zr exchanged. This film comes from such a start. With steps from PET-MAD, r²SCAN+rVV10 relaxed 12 structures, and this is the lowest that keeps the phase. The others ended +0.04, +0.04, -0.23, -0.36, +0.43, +0.48, +0.50, +0.51, -0.81, -0.91 and -0.91 eV from it. One that only DFT keeps may have little or no barrier against leaving its phase. No larger cell was searched, and no other phase unless this film or a like one fell into it. Every atom was free, with no symmetry. The other functionals' values are single points on that structure and on its crystal's. By our own marks, a film keeps its phase if at most a twentieth of its middle layers' bonds break, as few are new, and as vectors they lie within 0.3 Å of the crystal's on average, and keep 40% of the differences between their lengths. A bond that moves by over 1.2 Å counts as broken.", "known_errors": ["We have no measured energy for this sort of ending.", "The crystals' ionisation energies in HSE06, one-shot or self-consistent, against 9 from photoemission on oxides and GaN: 7% off on average (our mark is 10%), and 3 are too large in size; the changes between them are 71% off (mark 50%), and 24 of 27 go the right way. This missed our marks.", "A search with twice the effort, from another seed, found a lower form, by over 0.02 J/m², in 3 of 34 films with an ending or moved ions that keep their phase. The largest gain was 0.09 J/m², or 8% of their mean surface energy.", "The records give the forms so found, but a film with no such start may have missed as much.", "With hydrogen on the faces, the levels depend on which of several nearly tied arrangements is lowest. In 33 of our first 94 watered films with several forms, those within 0.1 eV of each other differed by over 0.5 eV in the vacuum's step, and by up to 1.9 eV, or 30% of an ionisation energy.", "In PBEsol, Quantum ESPRESSO's energies for each area differ from VASP's by 1.1% on average, in 82 of our bare films.", "On average over the 306 of our bare Hf0.5Zr0.5O2 films that had both, one-shot HSE06 differs from self-consistent HSE06 by 0.2% in the energy for each area, +0.05 eV (+0.6%) in the ionisation energy and +0.13 eV (+2.4%) in the gap."], "doubts": ["Some of these results are doubtful; see the notes after them."], "thickness_at_the_crystal's_density_nm": 1.45, "r²SCAN+rVV10_phase": "Of the 96 bonds that its middle has as cut, it has broken 2, and it has made 0 new. As vectors they lie 0.18 Å from the crystal's, and have 104% of the differences between their lengths. The coordination there is 6.7. So it keeps its phase. It is only metastable, as another film that was found lies 0.91 eV a cell (57 meV per cation) lower in r²SCAN+rVV10, at the same lattice. Of the 96 bonds that that one's middle has as cut, it has broken 12, and it has made 0 new. As vectors they lie 0.47 Å from the crystal's, and have 130% of the differences between their lengths. The coordination there is 6.7. So it has left its phase, as it was cut. Of the compound's crystals that we calculated, each turned and strained to fit, the nearest to its middle is polar orthorhombic (Pca2₁), with the atoms a root-mean-square 0.11 Å off, and the next is tetragonal (P4₂/nmc), at 0.35 Å.", "energies": {"about": "The film's energy over that of its crystal and the gases, for the area of its two faces, so it's their mean. The cell takes up 6 HCl, as free molecules at 0 K.", "surface_energy_J_per_m2": {"r²SCAN+rVV10": -0.318, "r²SCAN": -0.301, "PBEsol": -0.372, "LDA": -0.638, "one-shot HSE06": -0.225}, "the_compound's_usual_phase": "monoclinic (P2₁/c)", "the_film's_energy_over_that_phase's_crystal_and_the_gases_meV_per_cation": {"r²SCAN+rVV10": 3.9, "r²SCAN": 28.1, "PBEsol": 0.3, "LDA": -97.9, "one-shot HSE06": 61.6}, "its_own_crystal's_part_of_that_meV_per_cation": {"r²SCAN+rVV10": 94.9, "r²SCAN": 114.1, "PBEsol": 106.6, "LDA": 84.7, "one-shot HSE06": 125.9}, "coverage": "8.18 × (HCl taken up) per nm²", "energy_of_the_change_from_the_bare_film_eV": {"for": "each (HCl taken up)", "r²SCAN+rVV10": -1.596, "r²SCAN": -1.393, "PBEsol": -1.365, "LDA": -1.734, "one-shot HSE06": -1.233, "methods_agree_on_the_sign": "yes"}}, "r²SCAN+rVV10_stress": {"about": "The film's stress beyond its crystal's, as the mean of its two faces. It's positive where a face would shrink, and x is along the cell's first axis.", "surface_stress_N_per_m": {"xx": -2.46, "yy": -0.47, "xy": 0.04}}, "levels_eV": {"the_top's_vacuum_over_the_bottom's": {"r²SCAN+rVV10": -0.15, "r²SCAN": -0.15, "PBEsol": -0.15, "LDA": -0.14}, "about_the_edges": "Against the vacuum beside each face. The film's own edges are its last filled and first empty levels, wherever in the film they lie. The crystal's edges are those of the bulk, placed by the mean potential at the middle layers' cations, so they leave out surface states and confinement.", "the_film's_own_edges": {"r²SCAN+rVV10": {"top": {"ionisation_energy": 7.95, "electron_affinity": 4.21}, "bottom": {"ionisation_energy": 8.1, "electron_affinity": 4.36}, "gap": 3.73}, "one-shot HSE06": {"top": {"ionisation_energy": 8.6, "electron_affinity": 3.73}, "bottom": {"ionisation_energy": 8.75, "electron_affinity": 3.88}, "gap": 4.87}}, "the_crystal's_edges": {"r²SCAN+rVV10": {"top": {"ionisation_energy": 8.88, "electron_affinity": 4.06}, "bottom": {"ionisation_energy": 9.03, "electron_affinity": 4.21}, "gap": 4.82}, "one-shot HSE06": {"top": {"ionisation_energy": 9.58, "electron_affinity": 3.55}, "bottom": {"ionisation_energy": 9.73, "electron_affinity": 3.7}, "gap": 6.04}}}, "r²SCAN+rVV10_structure": {"about": "Coordinations are Hoppe's effective ones, with their weighted bond lengths. An anion's charge is Bader's, with its hydrogens'. A face's anions are those down to 1.2 Å under its outer layer of cations.", "space_group_within_0.05_A": "P1", "its_cut_leaves_two_like_faces": true, "the_crystal": {"coordination": 6.7, "bond_A": 2.15, "bader_charge_e": 2.68, "anions": ["8 O on 4 cations at 2.22 Å, -1.34 e"]}, "layers_of_cations_from_the_top": {"coordination": [6.4, 6.3, 6.1, 6.9, 6.2, 7.5, 6.0, 7.1], "bond_A": [2.212, 2.144, 2.117, 2.16, 2.125, 2.188, 2.12, 2.247], "bader_charge_e": [2.63, 2.66, 2.67, 2.69, 2.67, 2.7, 2.65, 2.64]}, "spacings_between_them_A": [1.785, 1.903, 1.794, 1.823, 1.817, 1.82, 1.762], "their_changes_from_the_crystal's_percent": [-1.4, 5.1, -0.9, 0.7, 0.3, 0.5, -2.7], "each_face's_anions_and_any_foreign_ones_inside": {"top": ["2 Cl on 1 cation at 2.52 Å, -0.66 e", "1 Cl on 2 cations at 2.63 Å, -0.69 e", "3 O on 3 cations at 2.08 Å, -1.30 e", "1 OH on 3 cations at 2.26 Å, -0.70 e", "1 OH2 on 1 cation at 2.22 Å, -0.01 e"], "bottom": ["2 Cl on 1 cation at 2.63 Å, -0.67 e", "1 Cl on 3 cations at 2.73 Å, -0.69 e", "2 O on 3 cations at 2.06 Å, -1.29 e", "1 OH on 3 cations at 2.27 Å, -0.70 e", "1 OH2 on 1 cation at 2.15 Å, +0.01 e"]}, "cell_A": [[5.062, 0.0, 0.0], [0.0, 7.243, 0.0], [0.0, 0.0, 31.4]], "fractional_positions": {"Cl": "0.9058 0.8296 0.7771; 0.2963 0.2412 0.7691; 0.4004 0.6927 0.7234; 0.7973 0.8112 0.2699; 0.7609 0.4124 0.2263; 0.3231 0.0243 0.2229", "H": "0.8304 0.5430 0.7708; 0.6203 0.3781 0.7667; 0.5960 0.1048 0.7341; 0.0703 0.3037 0.2625; 0.2658 0.7415 0.2284; 0.0956 0.5522 0.2281", "O": "0.8032 0.4174 0.7599; 0.7180 0.0959 0.7096; 0.1919 0.0636 0.6878; 0.8833 0.5742 0.6826; 0.3401 0.3658 0.6634; 0.7558 0.8694 0.6446; 0.8126 0.2781 0.6386; 0.2674 0.8030 0.6374; 0.2993 0.1208 0.5913; 0.7846 0.5874 0.5896; 0.2874 0.5302 0.5827; 0.8089 0.0536 0.5721; 0.2757 0.8345 0.5362; 0.7514 0.3440 0.5307; 0.2527 0.2948 0.5206; 0.7621 0.7856 0.5206; 0.2605 0.5928 0.4739; 0.7537 0.0840 0.4722; 0.2608 0.0247 0.4654; 0.7588 0.5353 0.4623; 0.2769 0.3184 0.4207; 0.7590 0.8240 0.4171; 0.2646 0.7920 0.4048; 0.7581 0.2864 0.4048; 0.2389 0.0900 0.3567; 0.7379 0.5863 0.3527; 0.2422 0.5114 0.3516; 0.7359 0.0124 0.3500; 0.3095 0.8015 0.3113; 0.6672 0.3002 0.3100; 0.1911 0.3032 0.2875; 0.2633 0.6113 0.2378", "Zr": "0.0143 0.3193 0.7024; 0.5404 0.5888 0.6424; 0.0187 0.8201 0.5864; 0.5122 0.0674 0.5267; 0.0043 0.3102 0.4685; 0.5030 0.5550 0.4104; 0.0079 0.8016 0.3547; 0.4612 0.0584 0.2983", "Hf": "0.9734 0.8415 0.7003; 0.4947 0.0895 0.6465; 0.0034 0.3189 0.5814; 0.5015 0.5681 0.5267; 0.9993 0.8095 0.4688; 0.5027 0.0559 0.4113; 0.9700 0.3033 0.3510; 0.4712 0.5413 0.2951"}}, "notes_on_the_results": {"doubts": ["Any faces with which it leaves its phase are passed over, so its faces needn't be those that it has at other thicknesses.", "No barrier towards the lower film was calculated, so this one may only rest on a shoulder on the way there.", "The bare film leaves this phase, so the energy of the change from it includes that, and is only rough. "]}, "run_times": ["a crystal's r²SCAN+rVV10 relaxation in VASP, with steps from PET-MAD, 5 runs (12 to 24 atoms): 246 to 776 s each on 16 vCPUs (AMD EPYC, Intel Xeon).", "a search of the faces with the learned potential PET-MAD, 6 runs (48 to 60 atoms): 271 to 683 s each on 16 vCPUs (AMD EPYC, Intel Xeon).", "a film's r²SCAN+rVV10 relaxation in VASP, with steps from PET-MAD, 27 runs (48 to 60 atoms): 244 to 2,304 s each on 16 vCPUs (AMD EPYC, Intel Xeon).", "relaxations with the learned potential PET-MAD, 8 runs (48 to 60 atoms): 68 to 135 s each on 8 vCPUs (AMD EPYC, Intel Xeon).", "a film's single points in VASP, in r²SCAN+rVV10, r²SCAN, PBEsol and the LDA, with Bader's charges by critic2, 2 runs (48 to 60 atoms): 567 to 722 s each on 16 vCPUs (AMD EPYC, Intel Xeon).", "a film's one-shot HSE06 single point in VASP, after one in r²SCAN+rVV10, 2 runs (48 to 60 atoms): 892 to 950 s each on 16 vCPUs (Intel Xeon).", "a crystal's single points in VASP, in r²SCAN+rVV10, r²SCAN, PBEsol and the LDA, with Bader's charges by critic2 (12 atoms): 160 s on 8 vCPUs (Intel Xeon).", "a crystal's one-shot HSE06 single point in VASP, after one in r²SCAN+rVV10, 3 runs (12 atoms): 203 to 254 s each on 8 vCPUs (AMD EPYC).", "a crystal's single points in VASP, in r²SCAN+rVV10, r²SCAN, PBEsol and the LDA, with Bader's charges by critic2, 2 runs (12 atoms): 192 to 322 s each on 16 vCPUs (AMD EPYC).", "a film's HSE06 single point in VASP, after one in r²SCAN+rVV10 (48 atoms): 4,397 s on 32 vCPUs (AMD EPYC).", "a crystal's HSE06 single point in VASP, after one in r²SCAN+rVV10 (12 atoms): 899 s on 32 vCPUs (AMD EPYC).", "a molecule's r²SCAN+rVV10 relaxation in VASP, and its single points in the other functionals (2 atoms): 239 s on 16 vCPUs (AMD EPYC)."]}